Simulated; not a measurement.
{"formula": "FeCo2Ni9", "space_group": "P4/mmm", "property": "magnetocrystalline anisotropy and orbital moments", "method": {"name": "r²SCAN with spin–orbit coupling, in the projected form, by second variation, summed by tetrahedra", "program": "dft", "known_error": "On 20 ferromagnetic metals in our tests, given their measured structures and orders, it had the measured easy direction for 16 and the anisotropy constant within a factor of two for 10, but another order can reverse its sign. r²SCAN has no unique form for spins that can tilt. On 60 random magnets with small cells, in the DFT code but with smearing, older PAW data and coarser k-meshes, the spin–orbit part in its multicollinear form, which we trust less, differed from the projected form's by a median of 21%, and had the other sign for 6. In the projected form, second variation came within 10% of self-consistent runs for 56 of the 58 of those that had both."}, "notes": ["The anisotropy field is 2K/M, the magnetic hardness is √(K/μ₀M²), and the bound on the energy product is for a coercivity as large as that field.", "The anisotropy is for 0 K, and includes the dipolar energy. We haven't tested the orbital moments against measurements.", "An element's sites are numbered as they come in the structure.", "The remaining notes are on the crystal's structure and ground state.", "r²SCAN puts the magnetic metals Cr, Fe and Co too low in energy beside many of their compounds, so one that has been made can seem unstable, most of all where that element is among its competing phases.", "r²SCAN can give a metal moments that are too large, or that the real one lacks, and can choose the wrong order."], "structure": {"cell": {"a": 3.478, "c": 10.621}, "sites": [["Fe", "1a", 0, 0, 0], ["Co", "2g", 0, 0, 0.3337], ["Ni", "1c", 0.5, 0.5, 0], ["Ni", "2e", 0, 0.5, 0.5], ["Ni", "2h", 0.5, 0.5, 0.3336], ["Ni", "4i", 0, 0.5, 0.1669]], "relaxed_in": "r²SCAN", "starting_structure": "a calculated one from the Alexandria database"}, "values": {"anisotropy_constant_MJ_per_m3": 0.66, "anisotropy_energy_meV_per_magnetic_atom": 0.044, "easy_axis": "c", "direction_is_clear_of_the_k_point_error": true, "anisotropy_field_T": 1.3, "magnetic_hardness_parameter": 0.73, "bound_on_the_energy_product_kJ_per_m3": 312, "spin_magnetisation_T": 1.25, "orbital_moments_μB": {"spins along c": {"Fe": 0.053, "Co": 0.097, "Ni1": 0.042, "Ni2": 0.05, "Ni3": 0.058, "Ni4": 0.046}, "spins along a": {"Fe": 0.053, "Co": 0.094, "Ni1": 0.046, "Ni2": 0.046, "Ni3": 0.051, "Ni4": 0.046}}}, "ground_state": {"method": "r²SCAN", "program": "dft", "energy_above_hull_meV_per_atom": 23, "magnetic_order": "ferromagnetic"}, "notes_on_the_results": {"notes": ["Spin–orbit coupling is added to the collinear state by second variation. In r²SCAN the spin moments within atomic spheres are Fe 3.17, Co 2.06, Ni1 0.85, Ni2 0.80, Ni3 0.88, Ni4 0.81 μB. The magnetic atoms are taken to be those of Fe, Co, Ni1, Ni2, Ni3 and Ni4.", "The easy axis is c. Spins at right angles to it, along a, cost 0.044 meV per magnetic atom more, so K = 0.66 MJ/m³, to within about 0.05 from the k-points and how they are summed.", "In meV per magnetic atom, the energy along a less that along c is made of +0.042 from spin–orbit coupling in second variation with smearing, +0.003 from removing the smearing and −0.001 from the dipolar fields between the atoms (without a sample's shape). Half the change in each element's spin–orbit energy is Fe −0.001, Co −0.020, Ni +0.063. That splits what two elements cause together equally between them, and would add up to the first part if second order were exact.", "Orbital moments are means over a site's atoms, projected on orthogonalised (Löwdin) atomic orbitals, in second variation, and positive where parallel to the atom's spin.", "The dipolar part is summed over the spin density of the run without spin–orbit coupling. It leaves out each atom's field on itself, taking an atom to be all the points that lie nearest to it.", "In its projected form, r²SCAN sees the spin density only along the direction that is being tested, so a tilt of the spins away from that direction has no exchange field.", "The finest k-mesh has 2,304 points. The directions' energies are summed on it by tetrahedra, which have no smearing but converge more slowly with the k-mesh. The density, the spin and orbital moments and the elements' shares have a Gaussian smearing of 0.1 eV. The PAW data and the cutoff, of 561 eV, are the defaults of the DFT code."]}, "run_times": {"this_property": ["r²SCAN single point (12 atoms, 288 k-points, spin-polarised): 47 s on 4 vCPUs (Intel Xeon).", "NumPy and SciPy, dipolar sum over the spin density: 9 s on 4 vCPUs (Intel Xeon).", "r²SCAN single point with force-theorem magnetic anisotropy, continued from the converged state (12 atoms, 288 k-points, 2,304-point k-mesh for the non-self-consistent bands, spin-polarised): 6.7 min on 4 vCPUs (Intel Xeon).", "Together these used 31 vCPU-minutes."]}}